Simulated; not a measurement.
{"formula": "Ga4SiO8", "space_group": "C2/m", "property": "lattice thermal conductivity", "of": {"temperature_K": 300}, "method": {"name": "the phonons' Boltzmann equation with three-phonon, four-phonon and isotope scattering, and wave-like tunnelling between branches, on forces from r²SCAN", "program": "The DFT code, phono3py 4.13 and FourPhonon 1.3, with our own scripts for the force constants", "known_error": "In our test of r²SCAN near 300 K on 44 crystals that are bonded in three dimensions, it lay typically 13% above single crystals' measured values and 50% above polycrystals', and one in ten was off by a factor of 2."}, "notes": ["The crystal is taken as perfectly ordered, and any mixing of its elements on one kind of site, as in a solid solution, would usually lower the conductivity, and greatly if their masses differ widely.", "The conductivity is a mean over directions, for the perfect lattice as it is at 0 K, whether or not that survives to this temperature.", "The force constants were fitted to the forces in 108 randomly displaced supercells, with Born charges found by perturbation theory with r²SCAN.", "The strongest bonds set the cubic forces' share, which says little of a loosely held atom.", "The carriers' medians are weighted by the heat that each mode carries, and that of the free path needn't be the product of the other two. These medians follow whichever modes still carry the heat, so more scattering can raise them.", "The carriers' speed along a direction is only its part that way, and the figures that name no direction are of the mean.", "Branches are counted from the lowest at each wavevector.", "The phonons' mesh has 510 wavevectors, and a listed mode's share of the heat is that of all its equivalent wavevectors together. The modes nearest Γ also stand for the longer waves that the mesh misses, so their shares, and those of the lowest frequencies, depend on the mesh.", "Tunnelling between branches is in the conductivity, and is left out of the shares of the heat and of the medians.", "The grains' walls are taken to scatter every phonon. The values by axis within one grain have the bulk crystal's tunnelling.", "An element's sites are numbered in the order in which the structure lists them.", "Wavevectors q are in the reciprocal axes of the conventional cell.", "The remaining notes are on the crystal's structure and ground state.", "The gap in r²SCAN is typically 20 to 30% too narrow, by our tests."], "structure": {"cell": {"a": 12.291, "b": 2.942, "c": 9.311, "beta": 126.2}, "sites": [["Ga", "4i", 0.2435, 0, 0.6434], ["Ga", "4i", 0.461, 0, 0.2774], ["Si", "2a", 0, 0, 0], ["O", "4i", 0.1156, 0, 0.7031], ["O", "4i", 0.1523, 0, 0.2066], ["O", "4i", 0.3544, 0, 0.5367], ["O", "4i", 0.4447, 0, 0.0681]], "relaxed_in": "r²SCAN", "starting_structure": "a calculated one from the Alexandria database"}, "values": {"conductivity_W_per_m_K": 11, "conductivity_by_axis_W_per_m_K": {"a": 7.6, "b": 16, "c": 9.8}, "principal_conductivities_W_per_m_K": [7.5, 10, 16], "isotopically_pure_conductivity_W_per_m_K": 11, "conductivity_in_100_nm_grains_W_per_m_K": 7.4, "conductivity_by_axis_within_one_100_nm_grain_W_per_m_K": {"a": 4.6, "b": 12, "c": 5.5}, "frequency_below_which_heat_is_carried_in_100_nm_grains_cm-1": {"50%": 121, "90%": 267}, "percent_of_heat_by_the_lowest_three_branches_in_100_nm_grains": 54, "lattice_thermal_diffusivity_mm2_per_s": 4.1, "isochoric_heat_capacity_MJ_per_m3_K": 2.78, "heat_carriers": {"median_free_path_nm": 38, "median_speed_km_per_s": 3.7, "median_lifetime_ps": 9.5, "percent_of_heat_capacity_that_carries_half_the_heat": 1.2}, "heat_carriers_along_the_best_direction": {"median_speed_km_per_s": 3.0, "median_lifetime_ps": 6.3, "percent_of_heat_capacity_that_carries_half_the_heat": 1.7}, "heat_carriers_along_the_worst_direction": {"median_speed_km_per_s": 2.9, "median_lifetime_ps": 12, "percent_of_heat_capacity_that_carries_half_the_heat": 0.3}, "frequency_below_which_heat_is_carried_cm-1": {"50%": 86, "90%": 228}, "percent_of_heat_by_frequency_cm-1": {"0 to 50": 18, "50 to 100": 39, "100 to 150": 19, "150 to 200": 11, "200 to 250": 5, "250 to 300": 3, "over 300": 5}, "percent_of_heat_by_branch": {"1": 23, "2": 22, "3": 22, "4": 6, "5": 4, "6": 4, "7 to 39": 19}, "modes_that_carry_the_most_heat": [{"branch": 3, "at": "q = (0, 0, 1/5)", "equivalent_wavevectors": 2, "frequency_cm-1": 71, "speed_km_per_s": 7.6, "lifetime_ps": 45, "percent_of_heat": 5.6}, {"branch": 1, "at": "q = (0, 1/17, 0)", "equivalent_wavevectors": 2, "frequency_cm-1": 27, "speed_km_per_s": 4.2, "lifetime_ps": 110, "percent_of_heat": 2.8}, {"branch": 2, "at": "q = (1/3, 0, −1/5)", "equivalent_wavevectors": 2, "frequency_cm-1": 39, "speed_km_per_s": 4.1, "lifetime_ps": 66, "percent_of_heat": 2.5}, {"branch": 3, "at": "q = (1/3, 0, 0)", "equivalent_wavevectors": 2, "frequency_cm-1": 72, "speed_km_per_s": 6.3, "lifetime_ps": 27, "percent_of_heat": 2.3}, {"branch": 2, "at": "q = (0, 1/17, 0)", "equivalent_wavevectors": 2, "frequency_cm-1": 28, "speed_km_per_s": 4.2, "lifetime_ps": 87, "percent_of_heat": 2.2}, {"branch": 3, "at": "q = (0, 1/17, 1/5)", "equivalent_wavevectors": 4, "frequency_cm-1": 86, "speed_km_per_s": 7.1, "lifetime_ps": 13, "percent_of_heat": 2.2}, {"branch": 1, "at": "q = (1/3, 0, −1/5)", "equivalent_wavevectors": 2, "frequency_cm-1": 32, "speed_km_per_s": 3.4, "lifetime_ps": 74, "percent_of_heat": 1.9}, {"branch": 3, "at": "q = (1/3, 1/17, 0)", "equivalent_wavevectors": 4, "frequency_cm-1": 90, "speed_km_per_s": 6.5, "lifetime_ps": 13, "percent_of_heat": 1.9}], "heat_capacity_weighted_anharmonic_linewidth_percent_of_frequency": 2.4, "cubic_forces_at_classical_thermal_displacements_percent_of_harmonic": 13, "four_phonon_percent_of_heat_carrying_phonons_scattering": 6, "tunnelling_percent_of_conductivity": 4}, "ground_state": {"method": "r²SCAN", "program": "dft", "energy_above_hull_meV_per_atom": 65, "magnetic_order": "none"}, "notes_on_the_results": {"notes": ["The direction of the lowest principal value lies 12° from a.", "The conductivity would be 6% higher without four-phonon scattering, and unchanged in the relaxation-time approximation.", "Our own correction for the longest sound waves, which phono3py's mesh samples poorly, gives 15% of the conductivity.", "Tunnelling isn't calculated again for the mean values without four-phonon scattering, with one isotope of each element and in grains, but is held at 0.48 W/(m K).", "By the fitted force constants, the lowest optical mode at Γ is 108 cm⁻¹, moving the atoms mostly along b, with 83% of its kinetic energy on Ga (81% on Ga2) and 17% on O (15% on O1); and the lowest mode of the waves that double the cell, at q = (1, 0, 1/2), is 72 cm⁻¹, with 69% of its kinetic energy on Ga (40% on Ga1 and 29% on Ga2) and 24% on O.", "A separate calculation of its harmonic spectrum, by frozen waves, found no imaginary mode at its own wavevectors."]}, "run_times": {"this_property": ["Drawing of randomly displaced supercells: 2 s on 4 vCPUs (Intel Xeon).", "r²SCAN single point, 50 runs: from 8 s (65 atoms, 2×2×2 k-mesh) to 20 s (65 atoms, 12 k-points) on 16 vCPUs (AMD EPYC), summing to 10 min.", "r²SCAN single point, 62 runs: from 11 s (39 atoms, 2×2×2 k-mesh) to 36 s (52 atoms, 2×2×2 k-mesh) on 4 vCPUs (AMD EPYC), summing to 20 min.", "r²SCAN DFPT permittivity and Born charges with their ground state (13 atoms, 81 k-points, further k-points of its own for the field's response): 27 s on 16 vCPUs (AMD EPYC).", "phono3py and FourPhonon, phonon Boltzmann transport with three-phonon scattering and randomly sampled four-phonon processes, after a fit of force constants to given forces (13 atoms, 510 three-phonon q-points): 3.2 min on 16 vCPUs (Intel Xeon).", "Together these used 5.1 vCPU-hours."]}}